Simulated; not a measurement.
{"formula": "TlHCO2", "space_group": "Pnna", "property": "phonon spectrum", "method": {"name": "harmonic phonons by finite displacements in r²SCAN", "program": "The DFT code for the forces and phonopy 4.13 for the interpolation, with our own scripts for the force constants and sums", "known_error": "In our tests of r²SCAN on insulators without moments, the highest optical frequency at Γ, without any longitudinal shift, was typically 1.3% from the measured one (91 crystals) and the entropy at 298 K 1.2% (62), with nine in ten within about 6 and 4%, but one soft polar mode was 30% too low."}, "notes": ["The force constants are from frozen waves at 8 distinct wavevectors, on a superlattice that is at least 11 Å across.", "The LO–TO splitting is from Born charges and ε∞ found by perturbation theory with r²SCAN.", "The optical frequencies at Γ are without the shift of the longitudinal modes.", "The sums over the modes are given whether or not the crystal survives to each temperature, and leave out anharmonicity and thermal expansion.", "An instability between the calculated wavevectors could be missed, as could a weak one to a uniform strain.", "The Debye temperature is that of a Debye spectrum with the same mean frequency, and can lie far from the usual one, which rests on the sound waves.", "Wavevectors q are in the reciprocal axes of the conventional cell.", "The vibrations are calculated without spin–orbit coupling, which can shift them with such heavy atoms.", "The remaining notes are on the crystal's structure and ground state.", "The gap in r²SCAN is typically 20 to 30% too narrow, by our tests.", "With spin–orbit coupling a gap in r²SCAN is usually too narrow, so it needn't be nearer the real one than the gap without."], "caution": "Some of these results are doubtful; see the notes after them.", "structure": {"cell": {"a": 6.759, "b": 7.926, "c": 5.814}, "sites": [["Tl", "4c", 0.25, 0, 0.2364], ["H", "4d", 0.6659, 0.25, 0.25], ["C", "4d", 0.8296, 0.25, 0.25], ["O", "8e", 0.0842, 0.6702, 0.592]], "relaxed_in": "r²SCAN", "starting_structure": "a calculated one from the Materials Project"}, "values": {"has_imaginary_modes": false, "highest_frequency_cm-1": 2932, "optical_frequencies_at_gamma_cm-1": [23, 23, 46, 47, 47, 48, 48, 63, 66, 69, 73, 82, 85, 99, 106, 116, 122, 124, 129, 130, 134, 136, 153, 155, 159, 170, 175, 183, 191, 193, 201, 217, 236, 764, 764, 767, 768, 1062, 1063, 1063, 1064, 1360, 1361, 1365, 1366, 1370, 1373, 1373, 1376, 1550, 1557, 1558, 1593, 2927, 2927, 2929, 2930], "highest_longitudinal_frequency_at_gamma_cm-1": 2932, "frequencies_at_zone_boundary_cm-1": {"q = (1/2, 0, 0)": [16, 16, 22, 22, 34, 34, 43, 43, 54, 54, 66, 66, 86, 86, 88, 88, 95, 95, 115, 115, 126, 126, 142, 142, 153, 153, 164, 164, 172, 172, 182, 182, 198, 198, 225, 225, 765, 765, 771, 771, 1062, 1062, 1063, 1063, 1362, 1362, 1368, 1368, 1371, 1371, 1374, 1374, 1553, 1553, 1572, 1572, 2928, 2928, 2931, 2931], "q = (0, 0, 1/2)": [18, 18, 31, 31, 38, 38, 39, 39, 55, 55, 58, 58, 69, 69, 82, 82, 110, 110, 119, 119, 133, 133, 140, 140, 144, 144, 163, 163, 165, 165, 181, 181, 182, 182, 250, 250, 766, 766, 766, 766, 1062, 1062, 1063, 1063, 1363, 1363, 1364, 1364, 1372, 1372, 1379, 1379, 1547, 1547, 1608, 1608, 2928, 2928, 2930, 2930], "q = (0, 1/2, 0)": [19, 19, 32, 32, 37, 37, 41, 41, 55, 55, 60, 60, 75, 75, 83, 83, 113, 113, 113, 113, 132, 132, 135, 135, 149, 149, 151, 151, 174, 174, 196, 196, 216, 216, 232, 232, 764, 764, 768, 768, 1062, 1062, 1063, 1063, 1361, 1361, 1365, 1365, 1371, 1371, 1376, 1376, 1558, 1558, 1596, 1596, 2927, 2927, 2930, 2930], "q = (0, 1/2, 1/2)": [19, 19, 22, 22, 37, 37, 51, 51, 52, 52, 68, 68, 77, 77, 89, 89, 100, 100, 108, 108, 130, 130, 139, 139, 141, 141, 149, 149, 177, 177, 187, 187, 194, 194, 236, 236, 766, 766, 766, 766, 1062, 1062, 1063, 1063, 1364, 1364, 1364, 1364, 1374, 1374, 1377, 1377, 1555, 1555, 1595, 1595, 2929, 2929, 2929, 2929], "q = (1/2, 1/2, 1/2)": [26, 26, 28, 28, 38, 38, 40, 40, 56, 56, 64, 64, 86, 86, 95, 95, 101, 101, 104, 104, 129, 129, 132, 132, 150, 150, 155, 155, 175, 175, 176, 176, 198, 198, 226, 226, 766, 766, 767, 767, 1062, 1062, 1063, 1063, 1362, 1362, 1366, 1366, 1375, 1375, 1377, 1377, 1554, 1554, 1588, 1588, 2929, 2929, 2931, 2931], "q = (1/2, 1/2, 0)": [28, 28, 28, 28, 36, 36, 36, 36, 59, 59, 59, 59, 87, 87, 87, 87, 101, 101, 101, 101, 130, 130, 130, 130, 154, 154, 154, 154, 186, 186, 186, 186, 213, 213, 213, 213, 767, 767, 767, 767, 1062, 1062, 1062, 1062, 1364, 1364, 1364, 1364, 1373, 1373, 1373, 1373, 1566, 1566, 1566, 1566, 2929, 2929, 2929, 2929], "q = (1/2, 0, 1/2)": [29, 29, 31, 31, 38, 38, 40, 40, 44, 44, 66, 66, 83, 83, 88, 88, 98, 98, 116, 116, 128, 128, 136, 136, 141, 141, 162, 162, 176, 176, 177, 177, 212, 212, 213, 213, 764, 764, 768, 768, 1062, 1062, 1063, 1063, 1364, 1364, 1364, 1364, 1372, 1372, 1379, 1379, 1557, 1557, 1591, 1591, 2930, 2930, 2930, 2930]}, "dispersion_cm-1": {"(ζ, 0, 0)": {"ζ = 0": [0, 0, 0, 23, 23, 46, 47, 47, 49, 49, 63, 66, 69, 73, 82, 88, 99, 106, 116, 124, 129, 130, 134, 136, 153, 155, 159, 170, 175, 176, 183, 191, 193, 201, 217, 236, 764, 767, 768, 772, 1062, 1063, 1063, 1064, 1360, 1365, 1366, 1369, 1370, 1373, 1373, 1376, 1550, 1557, 1558, 1593, 2927, 2929, 2930, 2932], "ζ = 1/4*": [4, 11, 21, 22, 23, 41, 43, 46, 49, 54, 63, 70, 74, 78, 85, 85, 98, 106, 111, 122, 122, 126, 135, 138, 145, 152, 167, 174, 175, 177, 182, 189, 194, 202, 220, 229, 764, 766, 770, 772, 1061, 1062, 1064, 1064, 1360, 1364, 1367, 1369, 1370, 1372, 1373, 1375, 1551, 1555, 1562, 1585, 2928, 2929, 2930, 2932], "ζ = 1/2": [16, 16, 22, 22, 34, 34, 43, 43, 54, 54, 66, 66, 86, 86, 88, 88, 95, 95, 115, 115, 126, 126, 142, 142, 153, 153, 164, 164, 172, 172, 182, 182, 198, 198, 225, 225, 765, 765, 771, 771, 1062, 1062, 1063, 1063, 1362, 1362, 1368, 1368, 1371, 1371, 1374, 1374, 1553, 1553, 1572, 1572, 2928, 2928, 2931, 2931]}, "(0, ζ, 0)": {"ζ = 0": [0, 0, 0, 23, 27, 46, 47, 47, 49, 49, 63, 66, 69, 82, 85, 99, 104, 106, 116, 122, 129, 130, 134, 136, 144, 153, 155, 159, 175, 183, 191, 193, 201, 217, 228, 236, 764, 764, 767, 768, 1062, 1063, 1063, 1064, 1360, 1361, 1365, 1366, 1370, 1373, 1375, 1376, 1557, 1558, 1593, 1599, 2927, 2927, 2929, 2930], "ζ = 1/4*": [11, 18, 21, 25, 29, 44, 45, 45, 50, 51, 61, 67, 70, 80, 84, 90, 107, 110, 115, 124, 126, 127, 136, 143, 144, 151, 153, 155, 174, 178, 188, 200, 207, 217, 229, 234, 764, 764, 767, 768, 1062, 1063, 1063, 1063, 1360, 1361, 1365, 1366, 1370, 1372, 1375, 1376, 1557, 1558, 1594, 1598, 2927, 2927, 2929, 2930], "ζ = 1/2": [19, 19, 32, 32, 37, 37, 41, 41, 55, 55, 60, 60, 75, 75, 83, 83, 113, 113, 113, 113, 132, 132, 135, 135, 149, 149, 151, 151, 174, 174, 196, 196, 216, 216, 232, 232, 764, 764, 768, 768, 1062, 1062, 1063, 1063, 1361, 1361, 1365, 1365, 1371, 1371, 1376, 1376, 1558, 1558, 1596, 1596, 2927, 2927, 2930, 2930]}, "(0, 0, ζ)": {"ζ = 0": [0, 0, 0, 23, 23, 46, 47, 47, 49, 49, 63, 66, 69, 73, 82, 85, 99, 106, 116, 122, 124, 129, 130, 134, 148, 153, 155, 159, 170, 175, 183, 191, 193, 201, 236, 272, 764, 764, 767, 768, 1062, 1063, 1063, 1064, 1360, 1361, 1365, 1366, 1370, 1373, 1376, 1382, 1550, 1558, 1593, 1628, 2927, 2927, 2929, 2930], "ζ = 1/4*": [13, 20, 26, 27, 29, 42, 42, 47, 51, 58, 60, 61, 65, 69, 81, 84, 103, 109, 116, 126, 127, 129, 138, 139, 143, 150, 157, 160, 170, 175, 175, 180, 187, 205, 234, 265, 765, 765, 766, 768, 1062, 1063, 1063, 1063, 1361, 1361, 1365, 1366, 1371, 1373, 1377, 1382, 1547, 1554, 1596, 1622, 2927, 2928, 2929, 2930], "ζ = 1/2": [18, 18, 31, 31, 38, 38, 39, 39, 55, 55, 58, 58, 69, 69, 82, 82, 110, 110, 119, 119, 133, 133, 140, 140, 144, 144, 163, 163, 165, 165, 181, 181, 182, 182, 250, 250, 766, 766, 766, 766, 1062, 1062, 1063, 1063, 1363, 1363, 1364, 1364, 1372, 1372, 1379, 1379, 1547, 1547, 1608, 1608, 2928, 2928, 2930, 2930]}}, "density_of_states": {"bin_width_cm-1": 200, "percent_of_modes": [55, 5, 0, 7, 0, 7, 13, 6, 0, 0, 0, 0, 0, 0, 7]}, "mean_frequency_cm-1": 671, "mean_frequency_by_element_cm-1": {"Tl": 49, "H": 1579, "C": 881, "O": 422}, "debye_temperature_of_the_mean_frequency_K": 1287, "widest_gap_cm-1": 1299, "branch_groups": [{"branches": 36, "range_cm-1": [0, 272], "kinetic_energy_percent": {"O": 48, "Tl": 33, "C": 13}}, {"branches": 4, "range_cm-1": [763, 772], "kinetic_energy_percent": {"O": 74, "C": 24}}, {"branches": 4, "range_cm-1": [1061, 1064], "kinetic_energy_percent": {"H": 55, "C": 38}}, {"branches": 8, "range_cm-1": [1360, 1382], "kinetic_energy_percent": {"H": 45, "O": 34, "C": 21}}, {"branches": 4, "range_cm-1": [1546, 1628], "kinetic_energy_percent": {"C": 70, "O": 24}}, {"branches": 4, "range_cm-1": [2927, 2932], "kinetic_energy_percent": {"H": 93}}], "zero_point_energy_meV_per_atom": 124.7, "vibrational_free_energy_meV_per_atom": {"50 K": 123, "100 K": 118, "200 K": 100, "298 K": 74, "600 K": -35, "1000 K": -225}, "vibrational_entropy_J_per_K_mol_atoms": {"50 K": 6.3, "100 K": 13.1, "200 K": 22.3, "298 K": 28.2, "600 K": 40.3, "1000 K": 50.8}, "isochoric_heat_capacity_J_per_K_mol_atoms": {"50 K": 7.6, "100 K": 11.8, "200 K": 14.3, "298 K": 15.6, "600 K": 19.2, "1000 K": 21.8}, "isochoric_specific_heat_at_298_K_J_per_g_K": 0.313, "mean_on_site_force_constant_N_per_m": {"Tl": 44, "H": 207, "C": 883, "O": 387}, "rms_displacement_along_one_axis_at_298_K_Å": null, "rms_displacement_along_one_axis_at_0_K_Å": null, "rms_displacement_by_axis_at_298_K_Å": null}, "ground_state": {"method": "r²SCAN", "program": "dft", "energy_above_hull_meV_per_atom": 106, "magnetic_order": "none"}, "notes_on_the_results": {"notes": ["No mode is imaginary at the wavevectors that were calculated. Between them the interpolation dips to 4i cm⁻¹ in a few modes, which is probably its own error. Calculated directly at q = (1/6, 0, 0), where it gave 4i, the lowest mode is 7 cm⁻¹.", "The zone's boundary is listed only where a wave doubles the cell. The softest mode there has 89% of its kinetic energy on Tl. H moves furthest.", "The displacements are unsettled and may be far off, and the sums at 50 to 200 K are less sure than the rest, since they rest on the longest waves, which the interpolation makes too soft.", "The dispersion's lines are in the reciprocal axes of the conventional cell, and run from Γ up to the wave that doubles the primitive cell. A point with * is interpolated, which is least sure for the lowest branches, and can make a real mode imaginary. At ζ = 0 the longitudinal modes have their shift for that direction. Here the interpolation may well make the lowest modes too soft.", "The remaining notes are on the crystal's structure and ground state.", "The crystal's relaxation began in space group Pna2_1 with 20 atoms in the primitive cell, and ended within 0.03 Å of the higher symmetry of space group Pnna."]}, "run_times": {"this_property": ["r²SCAN single point, 20 runs (20 atoms): from 13 s to 23 s (both of those: 32 k-points) on 4 vCPUs (AMD EPYC), summing to 5.9 min.", "r²SCAN single point, 66 runs: from 7 s (40 atoms, 16 k-points) to 65 s (120 atoms, 12 k-points) on 16 vCPUs (AMD EPYC), summing to 19 min.", "r²SCAN DFPT permittivity and Born charges with their ground state (20 atoms, 36 k-points, further k-points of its own for the field's response): 21 s on 16 vCPUs (AMD EPYC).", "phonopy, phonon spectrum and thermal properties from given force constants (20 atoms): 4 s on 4 vCPUs (AMD EPYC).", "phonopy, phonon density of states from given force constants (20 atoms): 3 s on 4 vCPUs (AMD EPYC).", "phonopy, phonon dispersion from given force constants (20 atoms): 2 s on 4 vCPUs (AMD EPYC).", "Together these used 5.5 vCPU-hours."]}}